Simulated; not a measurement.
{"material": "amorphous In₁₅Sb₅Se₈₀", "family": "infrared chalcogenide glasses", "design": {"base": "Se", "second": "Sb", "second_percent": 5, "third": "In", "third_percent": 15, "fourth": null, "fourth_percent": 0}, "nominal_atomic_percent": {"In": 15.0, "Sb": 5.0, "Se": 80.0}, "method": "One cell of this glass. A learned potential (a NEP) made a melt of about 100 atoms at 1400 K. The DFT code then cooled it on r²SCAN+rVV10's own forces, from 1200 to 300 K at 14 K/ps under 0.3 GPa, at Γ, with large-core PAW datasets, a cutoff of 300 eV, a smearing of 0.15 eV, steps of 10 fs and a loose convergence of the electrons. It then relaxed the atoms and the volume at 0 K, with its usual datasets. One cell's values scatter about the glass's. The load was chosen to bring six trial glasses near their measured densities when a learned potential cooled them. So fast a quench leaves more disorder than a real glass has, and the composition may really crystallise or unmix. The DFT code calculated the cells in r²SCAN+rVV10 at Γ, without spin. A cell counts as relaxed if no force is over 0.15 eV/Å. A learned potential proposes how the ions follow a strain or a field, and directions in which it slides are pinned. That can leave one cell's modulus a fifth too high. The moduli are Voigt's averages, an upper bound. Neighbours are counted within 0.4 Å of the sum of their covalent radii but not across four-membered rings, and their means are over the atoms. The mean bond length averages each kind of bond's median. The formation energy is from the elements' crystals, in the same build and at the same cutoff but on their own k-meshes, with no correction. The electrons' responses are plain r²SCAN's. ε∞ and the Born charges are by perturbation theory, on a shifted 2×2×2 mesh. The spectrum is the DFT code's, of independent electrons on a 2×2×2 mesh, with the empty bands raised by HSE06's shift. Tauc's line is fitted where α is 100,000 to 400,000 per cm. The index is at 1550 nm, from that spectrum alone. The index leaves out the defects' absorption, below the Tauc gap or under 0.25 eV in r²SCAN. From that cut up to the foot of the range of Tauc's fit, or to 0.2 eV above the cut if that is higher, ε₂ is capped by a curve of Tauc's form, (1 − cut/E)², which is scaled to meet the spectrum there, so that ε₂ falls to zero with no step. That shape is a choice. The cut, and the share of ε₂ that the cap keeps, are the whole glass's. A nearly gapless cell's index can be a fifth from the others'. In plain r²SCAN this cell's gap is 1.24 eV at Γ, but 1.15 eV on the spectrum's mesh, so a gap at Γ overstates its band gap.", "check_against_measurements": "None of these values has been checked against measurements.", "atoms_in_the_cell": {"In": 15, "Sb": 5, "Se": 80}, "density_g_per_cm3": 4.715, "youngs_modulus_gpa": null, "mean_coordination": 2.58, "mean_bond_length_angstrom": 2.524, "formation_energy_ev_per_atom": -0.176, "static_dielectric_constant": 13.999, "refractive_index": 2.755, "tauc_gap_ev": null, "bulk_modulus_gpa": null, "shear_modulus_gpa": null, "electronic_dielectric_constant": 7.852, "hse06_gap_between_levels_at_gamma_ev": 1.746, "failures": [], "structure_relaxed_by_dft": {"cubic_cell_side_angstrom": 14.496, "positions_angstrom": {"In": [[12.902, 3.643, 11.089], [11.345, 6.014, 13.512], [0.778, 9.086, 2.467], [10.199, 1.993, 8.192], [1.973, 3.999, 4.623], [9.595, 5.336, 9.355], [12.276, 7.755, 10.168], [2.512, 9.881, 14.086], [13.158, 9.54, 13.426], [3.837, 2.631, 1.409], [11.148, 12.623, 6.025], [6.165, 11.684, 14.163], [4.804, 9.221, 2.311], [1.145, 6.797, 12.31], [9.385, 9.169, 1.23]], "Sb": [[3.906, 7.941, 6.277], [0.965, 14.005, 7.657], [6.537, 1.384, 12.927], [6.302, 2.297, 9.182], [3.045, 3.061, 11.466]], "Se": [[2.418, 0.095, 9.765], [0.682, 11.78, 8.918], [14.371, 3.374, 5.995], [10.566, 13.383, 10.364], [2.657, 4.895, 13.229], [7.137, 13.092, 4.772], [7.674, 13.75, 2.589], [13.699, 7.09, 14.184], [9.396, 5.8, 4.801], [12.331, 13.783, 13.606], [11.126, 7.162, 7.81], [1.528, 3.867, 2.0], [10.36, 1.485, 2.819], [1.796, 6.659, 4.654], [7.866, 5.571, 1.035], [8.84, 13.801, 6.248], [2.78, 7.828, 1.315], [11.471, 3.53, 13.233], [6.082, 12.735, 7.719], [10.123, 6.671, 1.278], [0.135, 1.973, 12.208], [6.539, 8.409, 11.06], [9.283, 10.496, 3.423], [1.113, 2.722, 7.88], [14.306, 2.159, 1.945], [8.706, 2.351, 6.134], [2.006, 0.366, 4.373], [5.669, 10.859, 11.694], [12.841, 14.436, 5.258], [11.083, 12.459, 0.549], [4.664, 1.062, 3.266], [2.538, 8.913, 11.761], [2.953, 13.457, 6.071], [9.534, 8.927, 7.686], [4.155, 2.987, 5.629], [10.765, 0.341, 12.174], [3.775, 10.202, 4.677], [4.34, 4.599, 7.406], [6.904, 9.342, 0.522], [5.6, 6.939, 12.578], [8.246, 4.632, 6.582], [13.044, 7.869, 2.871], [11.874, 3.97, 8.682], [0.231, 6.989, 6.372], [11.415, 4.668, 4.703], [5.109, 4.972, 1.47], [6.957, 1.515, 2.51], [3.986, 11.749, 8.405], [12.549, 8.991, 4.872], [4.448, 9.479, 8.53], [3.947, 11.584, 0.994], [7.337, 5.409, 13.278], [1.05, 0.38, 1.033], [10.138, 7.094, 11.496], [12.172, 14.482, 2.995], [7.607, 11.272, 8.74], [6.416, 7.605, 3.689], [11.343, 3.608, 2.596], [11.695, 10.936, 7.907], [5.241, 5.575, 3.804], [3.97, 1.328, 13.62], [1.122, 13.3, 2.78], [8.691, 2.815, 10.228], [7.109, 6.464, 9.29], [7.727, 11.841, 10.984], [0.456, 14.431, 11.11], [5.41, 4.011, 10.894], [1.468, 10.553, 4.513], [5.97, 0.227, 10.679], [7.54, 7.7, 7.341], [13.249, 9.959, 10.92], [2.283, 4.607, 8.698], [14.197, 5.9, 10.333], [7.655, 13.739, 13.913], [0.227, 10.92, 0.471], [11.557, 10.95, 3.825], [11.738, 14.471, 8.616], [10.637, 10.452, 13.762], [1.854, 8.274, 7.724], [13.944, 10.608, 7.293]]}}, "notes_on_the_results": {"why_null": "Values of tauc_gap_ev that aren't known to be sound are left out. Values of youngs_modulus_gpa, bulk_modulus_gpa and shear_modulus_gpa that aren't known to be sound are left out."}, "run_times": ["melt and quench on a learned NEP in LAMMPS, and an anneal on PET-MAD-S 1.6, of which only 4 hot melts are used here, 6 runs (100 atoms): 869 to 1,574 s each on 4 vCPUs (AMD EPYC).", "r²SCAN+rVV10 dynamics in the DFT code, for one of a quench's four stages, 16 runs (100 atoms): 180 to 268 s each on one H100.", "r²SCAN+rVV10 relaxation, 4 runs (100 atoms): 74 to 189 s each on 8 vCPUs (AMD EPYC).", "r²SCAN optical spectrum and HSE06 levels in the DFT code, 4 runs (100 atoms): 141 to 160 s each on 16 vCPUs (AMD EPYC).", "r²SCAN+rVV10 elastic constants in the DFT code, with the ions' moves proposed by the learned potential PET-MAD-S 1.6, 4 runs (100 atoms): 175 to 257 s each on 16 vCPUs (AMD EPYC, Intel Xeon).", "r²SCAN response to a field in the DFT code, 4 runs (100 atoms): 21 to 22 s each on one H100.", "r²SCAN+rVV10 force constants in the DFT code, along moves proposed by the learned potential PET-MAD-S 1.6, 4 runs (100 atoms): 151 to 212 s each on 16 vCPUs (AMD EPYC)."]}